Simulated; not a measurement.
{"formula": "Ti2Pd6Pt", "space_group": "C2/m", "property": "Bader charges", "method": {"name": "r²SCAN, with Bader's analysis of the density", "program": "our DFT code", "known_error": "In our tests on over 100 crystals, our DFT code's and VASP's mean charges of an element differed by 0.01 e in the median, and by about 0.3 e at most, in perchlorates, where our DFT code's match a calculation with all the electrons."}, "notes": ["Sites are numbered by element in the order of the structure's list, and are given only where an element's atoms differ by 0.05 e or more.", "A Bader charge is not an oxidation state: in a salt it's usually smaller, and in an alloy it also counts how the atoms share the space.", "Our own script averages the atoms' charges, and gives any maximum of the density on a bond between two like atoms of a non-metal or metalloid to those atoms.", "Electrons between the atoms, as in an electride, count as an atom's unless the density has a maximum there.", "The values leave out spin–orbit coupling."], "values": {"mean_charges_e": {"Ti": 1.6, "Pd": -0.4, "Pt": -0.81}, "charges_of_unlike_sites_e": {"Pd1": -0.36, "Pd2": -0.41, "Pd3": -0.42}, "mean_basin_volumes_Å3": {"Ti": 9.5, "Pd": 16.1, "Pt": 18.5}}, "structure": {"cell": {"a": 8.838, "b": 3.91, "c": 8.243, "beta": 109.62}, "sites": [["Ti", "4i", 0.3348, 0, 0.7781], ["Pd", "4i", 0.0016, 0, 0.6682], ["Pd", "4i", 0.3323, 0, 0.4452], ["Pd", "4i", 0.3336, 0, 0.1085], ["Pt", "2a", 0, 0, 0]], "relaxed_in": "r²SCAN", "starting_structure": "a calculated one from the Alexandria database"}, "ground_state": {"method": "r²SCAN", "program": "our DFT code", "energy_above_hull_meV_per_atom": 63, "magnetic_order": "none"}, "run_times": {"this_property": ["Our DFT code, r²SCAN single point with Bader charges (9 atoms, 675 k-points): 19 s on 16 vCPUs (AMD EPYC)."]}}